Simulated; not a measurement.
{"formula": "C9H6N12S4Zn4", "space_group": "R3m", "property": "Bader charges", "method": {"name": "r²SCAN+rVV10, with Bader's analysis of the density", "program": "our DFT code", "known_error": "In our tests on over 100 crystals, our DFT code's and VASP's mean charges of an element differed by 0.01 e in the median, and by about 0.3 e at most, in perchlorates, where our DFT code's match a calculation with all the electrons."}, "notes": ["Sites are numbered by element in the order of the structure's list, and are given only where an element's atoms differ by 0.05 e or more.", "A Bader charge is not an oxidation state: in a salt it's usually smaller, and in an alloy it also counts how the atoms share the space.", "Our own script averages the atoms' charges, and gives any maximum of the density on a bond between two like atoms of a non-metal or metalloid to those atoms.", "The remaining notes are on the crystal's structure and ground state.", "The gap in r²SCAN+rVV10 is typically 20 to 30% too narrow, by our tests."], "values": {"mean_charges_e": {"Zn": 1.22, "C": 0.9, "N": -1.13, "H": 0.16, "S": -0.1}, "charges_of_unlike_sites_e": {"Zn1": 1.31, "Zn2": 1.2, "C1": 0.52, "C2": 1.09, "N1": -1.46, "N2": -1.35, "N3": -0.86, "S1": -0.97, "S2": 0.19}, "mean_basin_volumes_Å3": {"Zn": 11.9, "C": 9.1, "N": 14.9, "H": 5.2, "S": 28.6}}, "structure": {"cell": {"a": 13.964, "c": 8.089}, "sites": [["Zn", "3a", 0, 0, 0], ["Zn", "9b", 0.0812, 0.9188, 0.4363], ["C", "9b", 0.1228, 0.8772, 0.8883], ["C", "18c", 0.1113, 0.3744, 0.2948], ["N", "9b", 0.0763, 0.9237, 0.9304], ["N", "9b", 0.1561, 0.8439, 0.3381], ["N", "18c", 0.1856, 0.4692, 0.2292], ["H", "18c", 0.0257, 0.3508, 0.3121], ["S", "3a", 0, 0, 0.2904], ["S", "9b", 0.1862, 0.8138, 0.8251]], "relaxed_in": "r²SCAN+rVV10", "starting_structure": "a measured one from the Crystallography Open Database"}, "ground_state": {"method": "r²SCAN+rVV10", "program": "our DFT code", "energy_above_hull_meV_per_atom": 216, "magnetic_order": "none"}, "run_times": {"this_property": ["Our DFT code, r²SCAN+rVV10 single point with Bader charges (35 atoms, 5×5×5 k-mesh): 27 s on 16 vCPUs (AMD EPYC)."]}}